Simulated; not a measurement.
{"formula": "TaNbCo6", "space_group": "Pmm2", "property": "altermagnetism and spin splitting", "method": {"name": "r²SCAN", "program": "dft", "known_error": "Its classing of a given order agreed with a second analysis for all 137 antiferromagnets in our tests, so it is as sure as the calculated order and structure."}, "notes": ["The values leave out spin–orbit coupling.", "The remaining notes are on the crystal's structure and ground state.", "r²SCAN puts the magnetic metals Cr, Fe and Co too low in energy beside many of their compounds, so one that has been made can seem unstable, most of all where that element is among its competing phases.", "r²SCAN can give a metal moments that are too large, or that the real one lacks, and can choose the wrong order."], "values": {"is_altermagnet": false, "largest_spin_moment_within_a_sphere_μB": 1.68}, "structure": {"cell": {"a": 4.193, "b": 5.04, "c": 4.702}, "sites": [["Ta", "1a", 0, 0, 0], ["Nb", "1d", 0.5, 0.5, 0.2365], ["Co", "1b", 0, 0.5, 0.9257], ["Co", "1c", 0.5, 0, 0.3099], ["Co", "2g", 0, 0.2601, 0.4748], ["Co", "2h", 0.5, 0.2382, 0.7631]], "relaxed_in": "r²SCAN", "starting_structure": "a calculated one from the Open Quantum Materials Database"}, "ground_state": {"method": "r²SCAN", "program": "dft", "energy_above_hull_meV_per_atom": 37, "magnetic_order": "antiferromagnetic"}, "notes_on_the_results": {"notes": ["In the calculated order, spins are parallel out to 2.64 Å, and opposed in all of the Co2–Co4 pairs at 2.84 Å and in all of the Co1–Co3 pairs at 2.85 Å. An element's sites are numbered as they come in the structure. The real crystal's pattern can be another.", "It isn't an altermagnet, since a translation takes one spin's atoms to the other's, which makes the two spins' bands the same at every k-point. None of the orders that were searched is one."]}}